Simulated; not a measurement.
{"formula": "CsLiB2Br8", "space_group": "R-3", "property": "band gap", "method": {"name": "HSE06, without phonons or spin–orbit coupling, but for the values that name the coupling", "program": "dft"}, "notes": ["HSE06's band edges were sought on its k-mesh, at points where the ground state's bands lie at or near their edges, and where its own levels pointed to a narrower gap. So a place that symmetry doesn't fix is usually taken from those bands, and is only rough.", "The change that spin–orbit coupling makes to the gap is from HSE06 made self-consistent with it.", "Coordinates of k are in the reciprocal axes of the conventional cell."], "values": {"band_gap_eV": 6.01, "gap_type": "indirect, but nearly direct", "valence_top_at": "near k = (0.58, −0.39, 0.78)", "conduction_bottom_at": "near k = (0.63, −0.29, 0.77)", "least_direct_gap_eV": 6.03, "least_direct_gap_at": "near k = (0.67, −0.38, 0.58)", "band_gap_with_spin_orbit_eV": 5.86, "gap_type_with_spin_orbit": "indirect", "valence_top_with_spin_orbit_at": "Γ", "conduction_bottom_with_spin_orbit_at": "near k = (0.64, −0.28, 0.42)", "least_direct_gap_with_spin_orbit_eV": 5.97}, "structure": {"cell": {"a": 6.397, "c": 27.923}, "sites": [["Cs", "3a", 0, 0, 0], ["Li", "3b", 0, 0, 0.5], ["B", "6c", 0, 0, 0.2483], ["Br", "6c", 0, 0, 0.3206], ["Br", "18f", -0.001, 0.3007, 0.2252]], "relaxed_in": "r²SCAN+rVV10", "starting_structure": "a calculated one from the Alexandria database"}, "ground_state": {"method": "r²SCAN+rVV10", "program": "dft", "energy_above_hull_meV_per_atom": 15, "band_gap_eV": 5.15, "magnetic_order": "none"}, "notes_on_the_results": {"notes": ["At their nearest, the two edges' k-points lie 0.15 Å⁻¹ apart."], "on_the_method": {"known_error": "In our tests on 19 halides to which it gave over 6 eV, HSE06 was 2 eV narrower than the measured gap on average."}}, "run_times": {"this_property": ["HSE06 single point with band energies (12 atoms, 25 k-points, bands at 7 k-points): 17 s on 16 vCPUs (Intel Xeon).", "r²SCAN+SOC single point with band energies (12 atoms, 25 k-points, with a search for the band edges over many further k-points): 19 s on 16 vCPUs (Intel Xeon).", "HSE06+SOC single point with band energies (12 atoms, 25 k-points, bands at 5 k-points): 3.2 min on 16 vCPUs (Intel Xeon).", "r²SCAN single point, 2 runs (12 atoms): 10 s (32 k-points) and 17 s (196 k-points) on 4 vCPUs (Intel Xeon).", "r²SCAN single point with band energies (12 atoms, 32 k-points, bands at 52 k-points): 8 s on 16 vCPUs (Intel Xeon).", "r²SCAN single point with band energies, 2 runs (12 atoms, 32 k-points): 17 s (bands at 38 k-points) and 17 s (bands at 30 k-points) on 4 vCPUs (Intel Xeon).", "Together these used 67 vCPU-minutes."]}}